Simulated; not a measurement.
{"material": "amorphous Zr₅₁Mo₄₉", "family": "amorphous metals", "design": {"base": "Zr", "second": "Mo", "second_percent": 49, "third": null, "third_percent": 0, "fourth": null, "fourth_percent": 0}, "nominal_atomic_percent": {"Mo": 49.0, "Zr": 51.0}, "method": "The learned potential PET-MAD-S 1.6 cooled 6 melts of about 100 atoms (starting temperature 1800 to 2100 K) at 14 to 17 K/ps, with its pressure corrected to DFT's, to 45% of their starting temperature, and then to 300 K in a few ps. r²SCAN then relaxed each glass's atoms and volume at 0 K. So fast a quench leaves more disorder than a real glass has, and the composition may really crystallise or unmix. VASP then calculated the cells in r²SCAN at one k-point, without spin. A cell counts as relaxed if no force is over 0.15 eV/Å. For the moduli, our DFT code relaxed the atoms of each cell further, to a tolerance of 0.01 eV/Å, in r²SCAN at one k-point, at VASP's volume and with spin treated as in VASP. In the cells that gave moduli, no atom moved by more than 0.14 Å. Our DFT code then relaxed the atoms again under each of six strains, at ±1%. A cell gives no moduli if an atom then moves by over 0.15 Å. The cells that stay elastic may be stiffer than the others. A standard error from two or three cells can be far too small. One k-point is coarse for a metal, so a finer mesh could move the moduli either way. The moduli are Voigt's averages, an upper bound. Neighbours are counted within the mean of their solid-angle shells, and their means are over the atoms. The mean bond length averages each kind of bond's median. The formation energy is from the elements' crystals and molecules, whose runs had their own cutoff and k-meshes, with no correction.", "check_against_measurements": {"summary": "Against measurements on amorphous metals, this method's mean error, and its root-mean-square error in a change, were: density 3% high and 9% (31 cases); Young's modulus 9% low and 17% (58 cases, and 2 with no value). Over amorphous materials of all sorts, they were 1% high and 2% for 50 bond lengths, and 1% high and 13% for 53 coordination numbers. No formation energy or thermal conductivity was compared. Magnetisations were compared almost only for alloys rich in Fe, Co and Ni. The spins start parallel, so a dilute alloy can keep a moment here and really be no ferromagnet, as Co₄₅Y₅₅ did, with 0.12 T. Moduli for which DFT relaxed the atoms under strain, as here, weren't compared with measurements. In those that were, a learned potential proposed how the atoms shift, which relaxes them less fully, and so gives stiffer values. So this record's method is probably further below measured moduli, on average, than that comparison shows.", "properties": {"density": {"bar": "missed, with an error in a change of 9%, against a bar of 5.5% and 80% for predicting no change", "least_change_taken_as_resolved": "10%"}, "Young's modulus": {"bar": "unchecked", "least_change_taken_as_resolved": "22%"}}}, "density_g_per_cm3": {"mean": 7.948, "standard_error": 0.01, "cells": 6}, "youngs_modulus_gpa": {"mean": 72.922, "standard_error": 5.27, "cells": 3}, "mean_coordination": {"mean": 12.723, "standard_error": 0.025, "cells": 6}, "mean_bond_length_angstrom": {"mean": 3.064, "standard_error": 0.005, "cells": 6}, "formation_energy_ev_per_atom": {"mean": 0.158, "standard_error": 0.004, "cells": 6}, "reuss_lower_bound_on_youngs_modulus_gpa": 70.106, "neighbours": {"Mo": {"Mo": {"number": 4.816, "median_distance_angstrom": 2.786}, "Zr": {"number": 7.054, "median_distance_angstrom": 3.064}}, "Zr": {"Mo": {"number": 6.778, "median_distance_angstrom": 3.064}, "Zr": {"number": 6.765, "median_distance_angstrom": 3.254}}}, "notes_on_the_results": {"remarks": ["Cell 2 gave no elastic constants. An atom moved by over 0.15 Å under a strain of 1%, which doesn't count as elastic.", "Cell 3 gave no elastic constants. An atom moved by over 0.15 Å under a strain of 1%, which doesn't count as elastic.", "Cell 4 gave no elastic constants. An atom moved by over 0.15 Å under a strain of 1%, which doesn't count as elastic."]}, "run_times": ["tight r²SCAN relaxation in our DFT code, 6 runs (100 atoms): 36 to 220 s each on 16 vCPUs (AMD EPYC, Intel Xeon).", "r²SCAN relaxations in our DFT code at a strain of each sign, 21 runs (100 atoms): 84 to 334 s each on 16 vCPUs (AMD EPYC, Intel Xeon)."]}